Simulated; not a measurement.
{"formula": "Ti2V2Co", "space_group": "I4/mmm", "property": "plasma frequency and Fermi velocity", "method": {"name": "r²SCAN", "program": "The DFT code and BoltzTraP2 26.3.1", "known_error": "In our tests on 28 metals, its plasma frequencies missed the measured ones by 13% in the median and were mostly too high, most of all in the magnets Fe and FeSn, at 1.7 and 2.6 times the measured."}, "notes": ["BoltzTraP2 interpolated the bands from 144 irreducible k-points. The sums over the Fermi surface are at 300 K, without spin–orbit coupling. The plasma frequency is Drude's, unscreened. All electrons are taken to have one mean free path λ, which isn't calculated. Correlations that make electrons heavier are left out.", "These are the figures of the magnetic order that is given, and can change much with that order.", "The remaining notes are on the crystal's structure and ground state.", "r²SCAN puts the magnetic metals Cr, Fe and Co too low in energy beside many of their compounds, so one that has been made can seem unstable, most of all where that element is among its competing phases.", "r²SCAN can give a metal moments that are too large, or that the real one lacks, and can choose the wrong order."], "caution": "The crystal's structure or ground state is in some doubt; see the notes after the results.", "structure": {"cell": {"a": 3.028, "c": 15.175}, "sites": [["Ti", "4e", 0, 0, 0.4024], ["V", "4e", 0, 0, 0.2071], ["Co", "2a", 0, 0, 0]], "relaxed_in": "r²SCAN", "starting_structure": "a calculated one from the Alexandria database"}, "values": {"plasma_frequency_eV": 3.99, "rms_fermi_velocity_1e5_m_per_s": 2.8, "resistivity_times_mean_free_path_1e-16_ohm_m2": 9.18, "lowest_plasma_frequency_eV": 1.88, "highest_plasma_frequency_eV": 4.7, "resistivity_times_mean_free_path_along_best_axis_1e-16_ohm_m2": 6.61, "resistivity_times_mean_free_path_along_worst_axis_1e-16_ohm_m2": 41.6}, "ground_state": {"method": "r²SCAN", "program": "dft", "energy_above_hull_meV_per_atom": 18, "magnetic_order": "antiferromagnetic", "kind_of_order_is_decided_in_this_method": false}, "notes_on_the_results": {"notes": ["The plasma frequency is 4.70 eV in the ab plane and 1.88 along c, with a root mean square of 3.99. On their own k-mesh, these sums have 1.08 states per eV and atom at the Fermi level.", "The resistivity times λ is 6.61 × 10⁻¹⁶ Ω m² in the ab plane and 41.6 along c, with a harmonic mean of 9.18.", "The remaining notes are on the crystal's structure and ground state.", "The magnetic order is undecided, since the lowest states are too close to rank with confidence."]}, "run_times": {"this_property": ["r²SCAN single point with band energies, 3 runs (10 atoms, 800 k-points, spin-polarised): from 16 s (bands at 63 k-points) to 29 s (bands at 320 k-points) on 16 vCPUs (AMD EPYC), summing to 67 s.", "BoltzTraP2, band interpolation and Boltzmann transport, 2 runs (10 atoms, 22 bands): 7 s (63 irreducible k-points) and 7 s (144 irreducible k-points) on 4 vCPUs (AMD EPYC).", "Together these used 19 vCPU-minutes."]}}